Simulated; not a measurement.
{"formula": "C32H30Cl2N6Pd", "space_group": "C2", "property": "Bader charges", "method": {"name": "r²SCAN+rVV10, with Bader's analysis of the density", "program": "our DFT code", "known_error": "In our tests on over 100 crystals, our DFT code's and VASP's mean charges of an element differed by 0.01 e in the median, and by about 0.3 e at most, in perchlorates, where our DFT code's match a calculation with all the electrons."}, "notes": ["Sites are numbered by element in the order of the structure's list, and are given only where an element's atoms differ by 0.05 e or more.", "A Bader charge is not an oxidation state: in a salt it's usually smaller, and in an alloy it also counts how the atoms share the space.", "Our own script averages the atoms' charges, and gives any maximum of the density on a bond between two like atoms of a non-metal or metalloid to those atoms.", "The remaining notes are on the crystal's structure and ground state.", "In a crystal of molecules, the gap in r²SCAN+rVV10 was typically 35 to 45% narrower than by G₀W₀ in our tests."], "values": {"mean_charges_e": {"N": -0.56, "H": 0.07, "Pd": 0.54, "C": 0.06, "Cl": -0.65}, "charges_of_unlike_sites_e": {"N1": -0.82, "N2": -0.8, "N3": -0.07, "H1": 0.1, "H2": 0.05, "H3": 0.08, "H4": 0.05, "H5": 0.08, "H6": 0.07, "H7": 0.05, "H8": 0.04, "H9": 0.07, "H10": 0.1, "H11": 0.06, "H12": 0.07, "H13": 0.09, "H14": 0.08, "H15": 0.09, "C1": -0.05, "C2": -0.04, "C3": 0.0, "C4": -0.04, "C5": -0.04, "C6": -0.05, "C7": -0.05, "C8": 0.42, "C9": 0.4, "C10": -0.06, "C11": -0.06, "C12": -0.05, "C13": 0.3, "C14": 0.33, "C15": -0.03, "C16": -0.04}, "mean_basin_volumes_Å3": {"N": 11.3, "H": 6.5, "Pd": 20.6, "C": 11.0, "Cl": 30.2}}, "structure": {"cell": {"a": 16.347, "b": 8.274, "c": 11.9, "beta": 116.8}, "sites": [["N", "4c", 0.1691, 0, 0.0588], ["N", "4c", 0.1759, 0.1821, 0.1831], ["N", "4c", 0.2207, 0.1226, 0.1245], ["H", "4c", -0.0015, 0.3772, 0.8938], ["H", "4c", 0.0246, 0.54, 0.4294], ["H", "4c", 0.0466, 0.9307, 0.3103], ["H", "4c", 0.0653, 0.015, 0.6139], ["H", "4c", 0.0651, 0.6016, 0.2567], ["H", "4c", 0.1093, 0.4604, 0.8193], ["H", "4c", 0.1237, 0.6406, 0.6461], ["H", "4c", 0.143, 0.2806, 0.6769], ["H", "4c", 0.1387, 0.8688, 0.897], ["H", "4c", 0.164, 0.3883, 0.2728], ["H", "4c", 0.1918, 0.3438, 0.4814], ["H", "4c", 0.206, 0.7475, 0.3002], ["H", "4c", 0.2383, 0.8048, 0.0302], ["H", "4c", 0.2421, 0.8836, 0.7613], ["H", "4c", 0.2413, 0.9894, 0.954], ["Pd", "2a", 0, 0.8044, 0], ["C", "4c", 0.0121, 0.2979, 0.8314], ["C", "4c", 0.0124, 0.0466, 0.2827], ["C", "4c", 0.0323, 0.1486, 0.2046], ["C", "4c", 0.0504, 0.0945, 0.6749], ["C", "4c", 0.0749, 0.3448, 0.7889], ["C", "4c", 0.0861, 0.6086, 0.449], ["C", "4c", 0.0941, 0.2437, 0.7103], ["C", "4c", 0.0921, 0.9764, 0.0738], ["C", "4c", 0.0972, 0.0996, 0.1568], ["C", "4c", 0.1091, 0.6405, 0.3522], ["C", "4c", 0.1419, 0.6633, 0.5702], ["C", "4c", 0.1892, 0.7244, 0.3771], ["C", "4c", 0.1992, 0.9098, 0.9793], ["C", "4c", 0.2186, 0.3122, 0.2744], ["C", "4c", 0.222, 0.7484, 0.5954], ["C", "4c", 0.2458, 0.7775, 0.4985], ["Cl", "4c", 0.1152, 0.6008, 0.0654]], "relaxed_in": "r²SCAN+rVV10", "starting_structure": "a measured one from the Crystallography Open Database"}, "ground_state": {"method": "r²SCAN+rVV10", "program": "our DFT code", "energy_above_hull_meV_per_atom": 236, "magnetic_order": "none"}, "notes_on_the_results": {"notes": ["The basins leave out 3% of the cell, where the density is under 0.001 electrons per bohr³."]}, "run_times": {"this_property": ["Our DFT code, r²SCAN+rVV10 single point with Bader charges (71 atoms, 60 k-points): 37 s on 16 vCPUs (AMD EPYC)."]}}